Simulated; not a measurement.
{"formula": "CaIrB", "space_group": "P-6m2", "property": "relaxed structure and formation energy", "method": {"name": "r²SCAN", "program": "our DFT code", "known_error": "On alloys and other crystals with few anions or none in our tests, it missed measured formation enthalpies by 0.05 eV per atom and volumes by 1.5% on average. Its competing phases and elements may have used any of our builds. Put on one zero, their energies agreed within 0.13 meV per atom in nine of ten, but about one magnetic run in fifty ended in another state."}, "notes": ["A learned potential took the relaxation's first steps, and DFT finished it. No distortion of lower symmetry was looked for, except any that an order of spins or orbitals brings, so the crystal may be unstable against one.", "The values with spin–orbit coupling rest on a further run, with no atom moved. All the others leave it out. In our tests on six compounds, our DFT code and VASP differed by 0.01 eV per atom on average in the coupling's effect on the formation energy.", "The hull is built from a list of measured and predicted phases of these elements, in the same method. Most of those were relaxed by a learned potential and then loosely by DFT, which in a few left the potential's cell as it was.", "In our tests the cohesive energies of 22 transition metals missed by 0.4 eV per atom on average, and a compound carries its elements' errors in proportion.", "The states at the Fermi level are averaged over about 0.1 eV.", "The formation energy is relative to fcc Ca, fcc Ir and α-rhombohedral B."], "values": {"formation_energy_eV_per_atom": -0.613, "energy_above_hull_meV_per_atom": 40, "cohesive_energy_eV_per_atom": 5.75, "band_gap_eV": 0.0, "states_at_fermi_level_per_eV_per_atom": 0.36, "unenhanced_sommerfeld_coefficient_mJ_per_K2_per_mol_of_atoms": 0.84, "density_g_per_cm3": 8.03, "volume_Å3_per_atom": 16.76, "magnetic_order": "none", "formation_energy_with_spin_orbit_eV_per_atom": -0.591, "band_gap_with_spin_orbit_eV": 0.0, "states_at_fermi_level_with_spin_orbit_per_eV_per_atom": 0.4, "dimensions_of_bonding": 3, "is_polar": false, "nearest_neighbours_Å": {"Ir–B": 2.07, "Ca–Ir": 3.07}, "neighbours": {"Ca": "6 Ir at 3.07 Å, 6 B at 3.07 Å and 6 Ca at 3.58 Å [distorted CaB₆ trigonal prism]", "Ir": "3 B at 2.07 Å and 6 Ca at 3.07 Å [IrB₃ trigonal plane]", "B": "3 Ir at 2.07 Å and 6 Ca at 3.07 Å"}, "shortest_distances_of_other_pairs_Å": {"Ir–Ir": 3.58}, "lowest_mixture_of_other_formulas": [{"formula": "CaIr2B2", "space_group": "Fddd", "share_of_atoms": 0.556, "formation_energy_eV_per_atom": -0.779, "structure_is_from": "the Materials Project"}, {"formula": "Ca2IrB", "space_group": "P-3m1", "share_of_atoms": 0.444, "formation_energy_eV_per_atom": -0.495, "structure_is_from": "our own calculations"}], "energy_above_that_mixture_meV_per_atom": 40}, "structure": {"cell": {"a": 3.578, "c": 4.536}, "sites": [["Ca", "1a", 0, 0, 0], ["Ir", "1d", "1/3", "2/3", 0.5], ["B", "1f", "2/3", "1/3", 0.5]], "relaxed_in": "r²SCAN", "before_relaxation": {"source": "a calculated one from the Alexandria database", "space_group": "P-6m2", "cell": {"a": 3.604, "c": 4.558}, "sites": [["Ca", "1a", 0, 0, 0], ["Ir", "1d", "1/3", "2/3", 0.5], ["B", "1f", "2/3", "1/3", 0.5]]}}, "notes_on_the_results": {"notes": ["Another structure of this formula, one from Alexandria in space group Cmce, lies 23 meV per atom below the crystal. That structure has a formation energy of −0.636 eV per atom and 17.9 Å³ per atom, and is listed with 12 atoms in its primitive cell. On its own mesh of k-points, that structure's gap is zero in r²SCAN.", "No lower state came from starting with parallel spins."]}, "run_times": {"relaxation_and_ground_state": ["The learned potential PET-MAD, first guess at the structure, which DFT may not use (3 atoms): 11 s on 4 vCPUs (AMD EPYC).", "Our DFT code, r²SCAN single point, 4 runs (3 atoms): from 7 s (245 k-points, spin-polarised) to 11 s (800 k-points, spin-polarised, light settings) on 4 vCPUs (Intel Xeon), summing to 36 s.", "Our DFT code, r²SCAN relaxation (3 atoms, 1,089 k-points, 5 steps): 11 s on 4 vCPUs (Intel Xeon).", "Our DFT code, r²SCAN relaxation (3 atoms, 5,415 k-points, 5 steps): 10 s on 16 vCPUs (Intel Xeon).", "Our DFT code, r²SCAN single point with band energies (3 atoms, 1,089 k-points, bands at 310 k-points): 9 s on 4 vCPUs (Intel Xeon).", "Our DFT code, r²SCAN single point with density of states (3 atoms, 3,328 k-points): 15 s on 4 vCPUs (Intel Xeon).", "Our DFT code, r²SCAN+SOC single point with density of states (3 atoms, 3,328 k-points): 12 s on 16 vCPUs (Intel Xeon).", "Together these used 11 vCPU-minutes."]}}